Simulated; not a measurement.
{"material": "amorphous Zr₉₁Y₉ oxide", "nominal_atomic_percent": {"O": 66.16, "Y": 3.05, "Zr": 30.8}, "how_its_cells_were_made": "The learned potential PET-MAD-S 1.6 cooled 6 melts of about 100 atoms (starting temperature 3700 to 4200 K) at 80 to 92 K/ps, with its pressure corrected to DFT's, to 45% of their starting temperature, and then to 300 K in a few ps. VASP, in r²SCAN+rVV10 without spin, then relaxed each glass's atoms and volume at 0 K. Springs kept the hot anions from pairing. So fast a quench leaves more disorder than a real glass has, and the composition may really crystallise or unmix.", "cell": "Number 5 of 6. One cell's values scatter about the glass's.", "atoms_in_the_cell": {"O": 66, "Y": 4, "Zr": 30}, "structure": {"method": "A learned potential's quench, last relaxed in r²SCAN+rVV10 by our DFT code.", "cubic_cell_side_angstrom": 10.717, "positions_angstrom": {"O": [[5.43, 3.82, 0.58], [1.37, 8.28, 3.11], [0.81, 7.34, 8.12], [0.4, 6.14, 5.35], [3.38, 3.67, 5.75], [1.27, 2.16, 5.61], [6.22, 6.47, 3.72], [8.17, 9.16, 1.91], [1.08, 10.42, 1.29], [5.93, 1.39, 0.38], [4.52, 8.69, 2.93], [9.28, 6.64, 9.64], [7.96, 2.59, 7.98], [1.73, 4.97, 7.42], [0.16, 6.19, 1.64], [5.32, 6.66, 1.09], [10.32, 10.13, 4.23], [3.87, 10.05, 0.54], [9.37, 8.05, 6.5], [10.61, 0.63, 9.3], [10.02, 8.96, 0.22], [4.0, 6.11, 9.3], [6.92, 9.04, 4.28], [8.43, 1.45, 10.43], [1.2, 1.73, 3.2], [6.14, 4.05, 6.1], [5.56, 1.54, 8.57], [3.85, 0.77, 2.82], [2.57, 10.21, 4.6], [3.62, 3.25, 3.3], [6.57, 0.85, 2.81], [8.39, 5.45, 4.88], [5.55, 4.11, 8.68], [3.52, 6.13, 3.84], [3.01, 8.38, 8.87], [3.23, 2.87, 8.8], [1.21, 9.96, 7.2], [6.07, 3.82, 3.1], [7.77, 4.42, 10.56], [5.17, 1.67, 5.19], [9.48, 7.57, 3.61], [4.93, 9.8, 8.87], [4.49, 6.03, 6.5], [6.42, 7.47, 9.1], [9.34, 0.61, 2.08], [10.02, 3.54, 4.48], [8.14, 1.8, 4.94], [3.3, 1.16, 6.8], [10.23, 3.96, 6.87], [6.28, 9.12, 0.51], [2.75, 7.86, 0.89], [1.3, 4.69, 3.36], [7.54, 10.62, 6.74], [3.35, 2.32, 0.69], [0.22, 3.06, 0.87], [2.83, 8.07, 6.22], [8.1, 5.39, 7.46], [2.46, 0.23, 9.1], [7.85, 6.8, 1.25], [6.51, 7.56, 6.5], [5.1, 9.76, 6.21], [8.73, 4.58, 2.17], [10.7, 4.54, 9.42], [10.03, 1.14, 6.68], [2.61, 4.92, 0.94], [8.01, 9.75, 9.12]], "Y": [[0.99, 9.18, 9.44], [0.65, 8.52, 5.53], [1.29, 1.64, 7.79], [4.69, 7.87, 5.0]], "Zr": [[6.65, 0.36, 4.92], [10.25, 1.42, 4.61], [10.22, 5.77, 7.92], [7.46, 0.21, 1.16], [3.03, 1.42, 4.66], [2.76, 6.64, 7.71], [3.81, 4.27, 10.15], [8.12, 7.46, 5.17], [4.1, 0.87, 9.96], [6.89, 2.81, 9.73], [10.21, 9.19, 2.4], [9.72, 5.11, 0.29], [8.21, 8.12, 10.46], [10.5, 1.16, 0.57], [6.41, 8.07, 2.39], [6.48, 9.21, 7.77], [4.49, 8.14, 10.44], [3.26, 9.87, 7.28], [1.92, 3.2, 2.05], [2.86, 9.75, 2.36], [4.78, 4.67, 4.51], [2.2, 6.5, 2.27], [6.18, 5.86, 7.76], [5.08, 2.24, 2.17], [1.2, 4.29, 5.58], [9.97, 5.46, 3.48], [8.8, 0.76, 8.16], [8.38, 3.72, 5.99], [6.74, 5.12, 1.61], [4.72, 2.76, 7.13]]}}, "density": {"method": "The volume that VASP's r²SCAN+rVV10 gave after the learned potential's quench.", "known_error": "It was 4% from the measured density (root mean square) in 45 oxide glasses and dense films.", "g_per_cm3": 5.6}, "thermal_conductivity": {"method": "Calculated by the harmonic theory of Allen and Feldman, in r²SCAN+rVV10 without spin, by our plane-wave PAW DFT code. That relaxed the cell's atoms again at its volume, to 0.003 eV/Å, and found its force constants by perturbation theory, at 500 eV and Γ. They were interpolated to 4×4×4 wavevectors, with the long-ranged forces of the Born charges. A mode's diffusivity sums its couplings to the others by the heat flux, and we gave that sum's delta function a Gaussian's standard deviation of 1.1 meV, which is four spacings of the lower half of the modes. The modes have Bose–Einstein statistics, and the structure is frozen at every temperature. Anharmonicity, the long free paths of sound waves, any electrons' heat and a film's interfaces are left out.", "known_error": "It usually reads low, and it failed its check on films. For about 55 bulk oxide glasses at room temperature, it gave a median 0.8 of the measured value, and 0.65 to 1.1 for eight in ten. About a quarter of those were measured as diffusivities, which we multiplied by our own heat capacities. For 19 oxide and nitride films the median was 0.8 too, but that range was 0.5 to 1.6, and it predicted the changes between one laboratory's films no better than assuming none. In–Zn and In–Ga–Zn oxides read 0.45 to 0.75, and no oxide of Hf or Zr could be checked. Other temperatures are nearly unchecked, and the cold values can be much lower still, as Si₃N₄'s was at 100 K.", "at_300_k_w_per_m_k": 1.04, "along_x_y_and_z_at_300_k_w_per_m_k": [1.04, 1.02, 1.06], "by_temperature_w_per_m_k": {"100 K": 0.494, "150 K": 0.71, "200 K": 0.862, "250 K": 0.966, "300 K": 1.04, "400 K": 1.13, "500 K": 1.17, "600 K": 1.2}}, "dielectric_response": {"method": "Perturbation theory in r²SCAN+rVV10 by our DFT code, on a shifted 2×2×2 mesh, with the ions' part from the harmonic modes at Γ. One soft mode can dominate that part in a cell.", "known_error": "These weren't themselves checked against measurements. In 356 oxide cells both constants were a median 2% above those of a method in VASP, whose static constant erred by about 25% against measured oxides. That one was 1.6 to 1.8 times too high for five of nine films with much La or Zr, and only 0.4 to 0.6 of the four highest measured constants, those of Nb₂O₅, SrTa₂O₆, LaLuO₃ and a bismuth borate.", "electronic_dielectric_constant": 4.74, "static_dielectric_constant": 23.7, "mean_born_charges_e": {"O": -2.58, "Y": 3.99, "Zr": 5.14}}, "run_times": ["r²SCAN+rVV10 relaxation, perturbation theory with a field and Allen–Feldman sums in our DFT code (100 atoms): 624 s on 16 vCPUs (AMD EPYC)."]}